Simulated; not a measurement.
{"formula": "HgAuF5", "space_group": "P-1", "property": "relaxed structure and formation energy", "method": {"name": "r²SCAN+rVV10", "program": "dft", "known_error": "On crystals of molecules or chains in our tests, it missed measured formation enthalpies by 0.07 eV per atom and volumes by 3% on average; but in 131 F-rich crystals, r²SCAN+rVV10, mostly without a U, made every volume smaller than the measured one, by 6% on average. Its competing phases and elements may have used any of our builds. Put on one zero, their energies agreed within 0.13 meV per atom in nine of ten, but about one magnetic run in fifty ended in another state."}, "notes": ["The values with spin–orbit coupling rest on a further run, with no atom moved. All the others leave it out.", "The hull is built from a list of measured and predicted phases of these elements, in the same method. Most of those were relaxed by a learned potential and then loosely by DFT, which in a few left the potential's cell as it was.", "In our tests the cohesive energies of 22 transition metals missed by 0.4 eV per atom on average, and a compound carries its elements' errors in proportion.", "A label such as F1 counts that element's sites, in the structure's order.", "The formation energy is relative to solid Hg, fcc Au and F₂ molecules.", "Our list of phases has no other structure of this formula, so none was compared.", "In our tests on compounds of Rh, Ir, Pd, Pt or Au with oxygen or a halogen, the gap in r²SCAN+rVV10 was typically 30 to 50% narrower than HSE06's, which may itself be too wide."], "structure": {"cell": {"a": 4.267, "b": 4.87, "c": 4.632, "alpha": 79.86, "beta": 90.88, "gamma": 96.11}, "sites": [["Hg", "1a", 0, 0, 0], ["Au", "1h", 0.5, 0.5, 0.5], ["F", "1d", 0.5, 0, 0], ["F", "2i", 0.2166, 0.5089, 0.8185], ["F", "2i", 0.237, 0.1637, 0.455]], "relaxed_in": "r²SCAN+rVV10", "before_relaxation": {"source": "a calculated one, made by putting other elements into a structure from the Materials Project or the Crystallography Open Database and relaxing it with the learned potential PET-OMat", "space_group": "P-1", "cell": {"a": 4.289, "b": 5.353, "c": 6.05, "alpha": 92.6, "beta": 98.21, "gamma": 108.25}, "sites": [["Hg", "1a", 0, 0, 0], ["Au", "1g", 0, 0.5, 0.5], ["F", "1d", 0.5, 0, 0], ["F", "2i", 0.116, 0.404, 0.8014], ["F", "2i", 0.1922, 0.2487, 0.3745]]}}, "values": {"formation_energy_eV_per_atom": -1.394, "energy_above_hull_meV_per_atom": 22, "cohesive_energy_eV_per_atom": 2.68, "band_gap_eV": 1.79, "gap_is_direct": false, "least_direct_gap_eV": 2.29, "density_g_per_cm3": 8.68, "volume_Å3_per_atom": 13.46, "magnetic_order": "none", "formation_energy_with_spin_orbit_eV_per_atom": -1.4, "band_gap_with_spin_orbit_eV": 1.69, "least_direct_gap_with_spin_orbit_eV": 2.07, "dimensions_of_bonding": 1, "is_polar": false, "nearest_neighbours_Å": {"Au–F": 1.93, "Hg–F": 2.13}, "neighbours": {"Hg": "8 F (2 at 2.13 and 6 at 2.54 to 2.69 Å, the nearest two 180° apart) [2 more F at 2.91 Å]", "Au": "4 F at 1.93 Å [AuF₄ square, angles 84 to 96°]", "F1": "2 Hg at 2.13 Å (180° apart)", "F2": "1 Au at 1.93 Å and 1 Hg at 2.55 Å (Au–F–Hg 106°)", "F3": "1 Au at 1.93 Å and 2 Hg at 2.54 and 2.69 Å"}, "shortest_distances_of_other_pairs_Å": {"Hg–Au": 3.59}, "lowest_mixture_of_other_formulas": [{"formula": "HgAu2F8", "space_group": "P4/mcc", "share_of_atoms": 0.786, "formation_energy_eV_per_atom": -1.348, "structure_is_from": "the Materials Project"}, {"formula": "HgF2", "space_group": "Pnma", "share_of_atoms": 0.214, "formation_energy_eV_per_atom": -1.662, "structure_is_from": "the Materials Project"}], "energy_above_that_mixture_meV_per_atom": 22}, "notes_on_the_results": {"notes": ["DFT reaches this structure both by itself and after a learned potential has taken the relaxation's first steps. No distortion of lower symmetry was looked for, except any that an order of spins or orbitals brings, so the crystal may be unstable against one.", "Through its 8 F, Hg shares edges with 2 Hg and 2 Au, and corners with 2 Hg and 2 Au. Through its 4 F, Au shares edges with 2 Hg, and corners with 2 Hg.", "The strongest bonds, judged by their lengths, form chains and separate AuF₄ groups, and the shortest contact between those is F–F at 2.43 Å. That joins two of one kind of part, and not parts of different kinds.", "The HgF₂ in the mixture lies 8 meV per atom below a measured form, which is in space group Fm-3m (COD 1010580).", "No moments survive from a start with parallel spins.", "The band gap is indirect, from the zone-boundary point k = (0.5, 0, 0.5) to Γ. The least direct gap lies at Γ. Here k is in the reciprocal axes of the conventional cell."]}, "run_times": {"relaxation_and_ground_state": ["r²SCAN+rVV10 single point, 3 runs (7 atoms): from 6 s (72 k-points) to 9 s (72 k-points, spin-polarised) on 4 vCPUs (Intel Xeon 6975P-C), summing to 22 s.", "r²SCAN+rVV10 relaxation, 4 runs (7 atoms): from 6 s (96 k-points, 2 steps) to 35 s (48 k-points, 13 steps) on 4 vCPUs (Intel Xeon), summing to 74 s.", "r²SCAN+rVV10 relaxation (7 atoms, 420 k-points, 2 steps): 7 s on 16 vCPUs (AMD EPYC).", "r²SCAN+rVV10 single point with band energies, 3 runs (7 atoms, 96 k-points): from 6 s (bands at 29 k-points) to 14 s (bands at 322 k-points) on 4 vCPUs (Intel Xeon), summing to 26 s.", "r²SCAN+rVV10+SOC single point with band energies (7 atoms, 72 k-points, bands at 12 k-points): 12 s on 4 vCPUs (Intel Xeon Platinum 8488C).", "Together these used 11 vCPU-minutes."]}}